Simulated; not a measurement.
{"formula": "YbAlO3", "space_group": "Pnma", "property": "lattice thermal conductivity", "of": {"temperature_K": 600}, "method": {"name": "the phonons' Boltzmann equation with three-phonon, four-phonon and isotope scattering but none by spins, and wave-like tunnelling between branches, on forces from r²SCAN", "program": "The DFT code, phono3py 4.13 and FourPhonon 1.3, with our own scripts for the force constants", "known_error": "In our test of r²SCAN near 300 K on 44 crystals that are bonded in three dimensions, it lay typically 13% above single crystals' measured values and 50% above polycrystals', and one in ten was off by a factor of 2. None of those was a metal or a magnet, or held hydrogen."}, "notes": ["The crystal is taken as perfectly ordered, and any mixing of its elements on one kind of site, as in a solid solution, would usually lower the conductivity, and greatly if their masses differ widely.", "The conductivity is a mean over directions, for the perfect lattice as it is at 0 K, whether or not that survives to this temperature.", "The force constants were fitted to the forces in 70 randomly displaced supercells, with Born charges found by perturbation theory with PBEsol+U, on the crystal as relaxed in that, with a U of 5.4 eV on Yb.", "The forces are those of the ferromagnetic state that was calculated, at 0 K. Heat that the spins carry is left out, and so is their scattering of phonons. That scattering would lower the lattice's part, above all where the spins are disordered. In our test at 300 K, MnF₂, MnO and MnTe, and NiO and Fe₂O₃ with a U, came out at 0.7 to 1.4 times their measured conductivities, but Cr₂O₃ at 3.4 times.", "The strongest bonds set the cubic forces' share, which says little of a loosely held atom.", "The carriers' medians are weighted by the heat that each mode carries, and that of the free path needn't be the product of the other two. These medians follow whichever modes still carry the heat, so more scattering can raise them.", "Branches are counted from the lowest at each wavevector.", "The phonons' mesh has 315 wavevectors, and a listed mode's share of the heat is that of all its equivalent wavevectors together. The modes nearest Γ also stand for the longer waves that the mesh misses, so their shares, and those of the lowest frequencies, depend on the mesh.", "Tunnelling between branches is in the conductivity, and is left out of the shares of the heat and of the medians.", "The heat capacity and the diffusivity too are the vibrations' alone.", "Wavevectors q are in the reciprocal axes of the conventional cell.", "The values leave out spin–orbit coupling.", "The remaining notes are on the crystal's structure and ground state.", "r²SCAN binds trivalent Yb too weakly, by about 0.6 eV for each Yb atom beyond its usual error, and divalent YbCl₂ by 0.4, in our tests against measurement. It also puts Yb's filled 4f levels too high, which narrows the gap of a compound of divalent Yb or closes it.", "Beside the open 4f shell of trivalent Ce, Eu or Yb, the gap in r²SCAN usually opens at the 4f levels, and was 4 to 8 times too narrow in our tests on five oxides.", "With spin–orbit coupling a gap in r²SCAN is usually too narrow, so it needn't be nearer the real one than the gap without.", "r²SCAN can choose the wrong magnetic order, or give one to a crystal that really has none."], "caution": "Some of these results are doubtful; see the notes after them.", "values": {"conductivity_W_per_m_K": 5.0, "conductivity_by_axis_W_per_m_K": {"a": 4.6, "b": 5.4, "c": 5.1}, "isotopically_pure_conductivity_W_per_m_K": 5.0, "conductivity_in_100_nm_grains_W_per_m_K": 3.8, "conductivity_by_axis_within_one_100_nm_grain_W_per_m_K": {"a": 3.5, "b": 4.1, "c": 3.8}, "frequency_below_which_heat_is_carried_in_100_nm_grains_cm-1": {"50%": 83, "90%": 471}, "percent_of_heat_by_the_lowest_three_branches_in_100_nm_grains": 64, "lattice_thermal_diffusivity_mm2_per_s": 1.3, "isochoric_heat_capacity_MJ_per_m3_K": 3.81, "heat_carriers": {"median_free_path_nm": 31, "median_speed_km_per_s": 3.1, "median_lifetime_ps": 8.7, "percent_of_heat_capacity_that_carries_half_the_heat": 0.48}, "frequency_below_which_heat_is_carried_cm-1": {"50%": 71, "90%": 393}, "percent_of_heat_by_frequency_cm-1": {"0 to 100": 74, "100 to 200": 6, "200 to 300": 5, "300 to 400": 5, "400 to 500": 4, "500 to 600": 4, "over 600": 2}, "percent_of_heat_by_branch": {"1": 20, "2": 30, "3": 24, "4": 1, "5": 1, "6": 1, "7 to 60": 23}, "modes_that_carry_the_most_heat": [{"branch": 3, "at": "q = (0, 0, 1/9)", "equivalent_wavevectors": 2, "frequency_cm-1": 48, "speed_km_per_s": 6.3, "lifetime_ps": 28, "percent_of_heat": 5.0}, {"branch": 3, "at": "q = (0, 1/5, 1/9)", "equivalent_wavevectors": 4, "frequency_cm-1": 76, "speed_km_per_s": 5.6, "lifetime_ps": 11, "percent_of_heat": 3.5}, {"branch": 2, "at": "q = (1/7, 0, 0)", "equivalent_wavevectors": 2, "frequency_cm-1": 40, "speed_km_per_s": 4.2, "lifetime_ps": 31, "percent_of_heat": 3.4}, {"branch": 2, "at": "q = (1/7, 0, 1/9)", "equivalent_wavevectors": 4, "frequency_cm-1": 49, "speed_km_per_s": 3.9, "lifetime_ps": 21, "percent_of_heat": 3.1}, {"branch": 3, "at": "q = (1/7, 1/5, 0)", "equivalent_wavevectors": 4, "frequency_cm-1": 84, "speed_km_per_s": 5.2, "lifetime_ps": 10, "percent_of_heat": 2.9}, {"branch": 2, "at": "q = (0, 1/5, 0)", "equivalent_wavevectors": 2, "frequency_cm-1": 41, "speed_km_per_s": 4.2, "lifetime_ps": 25, "percent_of_heat": 2.9}, {"branch": 2, "at": "q = (0, 0, 1/9)", "equivalent_wavevectors": 2, "frequency_cm-1": 31, "speed_km_per_s": 4.1, "lifetime_ps": 35, "percent_of_heat": 2.7}, {"branch": 3, "at": "q = (1/7, 1/5, 1/9)", "equivalent_wavevectors": 8, "frequency_cm-1": 93, "speed_km_per_s": 4.6, "lifetime_ps": 6.8, "percent_of_heat": 2.6}], "heat_capacity_weighted_anharmonic_linewidth_percent_of_frequency": 3.4, "cubic_forces_at_classical_thermal_displacements_percent_of_harmonic": 17, "four_phonon_percent_of_heat_carrying_phonons_scattering": 8, "tunnelling_percent_of_conductivity": 16}, "structure": {"cell": {"a": 5.31, "b": 7.311, "c": 5.131}, "sites": [["Yb", "4c", 0.0567, 0.25, 0.4901], ["Al", "4a", 0, 0, 0], ["O", "4c", 0.474, 0.25, 0.5894], ["O", "8d", 0.1991, 0.5457, 0.6988]], "relaxed_in": "r²SCAN", "starting_structure": "a calculated one from the Materials Project"}, "ground_state": {"method": "r²SCAN", "program": "dft", "energy_above_hull_meV_per_atom": 23, "magnetic_order": "ferromagnetic", "kind_of_order_is_decided_in_this_method": false}, "notes_on_the_results": {"notes": ["The conductivity would be 8% higher without four-phonon scattering, and unchanged in the relaxation-time approximation.", "Our own correction for the longest sound waves, which phono3py's mesh samples poorly, gives 15% of the conductivity.", "The grains' walls are taken to scatter every phonon. The conductivity in grains includes 0.81 W/(m K) of tunnelling, which was calculated again with the walls' scattering added to the modes' widths. The values by axis within one grain include tunnelling.", "Tunnelling isn't calculated again for the mean values without four-phonon scattering and with one isotope of each element, but is held at 0.81 W/(m K).", "By the fitted force constants, the lowest optical mode at Γ is 101 cm⁻¹, moving the atoms mostly along b, with 96% of its kinetic energy on Yb; and the lowest mode of the waves that double the cell, at q = (1/2, 0, 1/2), is 78 cm⁻¹, with 91% of its kinetic energy on Yb. A mode can be low because its atoms are heavy, so these shares needn't show which atom is held most loosely.", "The fitted force constants give no imaginary phonon.", "Its harmonic spectrum, by frozen waves, isn't settled, since shifts of the atoms by about 0.003 Å changed the energy or the moments by more than harmonic forces allow. So its stability isn't known, and the same may have spoilt the numbers here.", "The remaining notes are on the crystal's structure and ground state.", "Learned potentials relaxed some other structures of this formula and put them higher, and DFT didn't calculate them, so one may still be lower.", "The magnetic order is undecided, since the lowest states are too close to rank with confidence.", "The gap depends on the order: in r²SCAN and on the same k-points, another state, with opposed spins and no net moment, has a gap that is 0.05 eV wider."]}, "run_times": {"this_property": ["Drawing of randomly displaced supercells: 2 s on 4 vCPUs (AMD EPYC).", "r²SCAN single point, 74 runs (spin-polarised): from 31 s (60 atoms, 12 k-points) to 3.1 min (100 atoms, 18 k-points) on 16 vCPUs, summing to 87 min.", "PBEsol+U single point, 5 runs (20 atoms, spin-polarised): from 8 s (24 k-points, light settings) to 65 s (200 k-points) on 4 vCPUs (AMD EPYC), summing to 2.2 min.", "PBEsol+U search for the lowest filling of the orbitals, 2 runs (20 atoms, 18 k-points, spin-polarised, light settings): 19 s to 3.6 min each on 4 vCPUs (AMD EPYC).", "PBEsol+U relaxation (20 atoms, 54 k-points, spin-polarised, 7 steps): 57 s on 16 vCPUs (AMD EPYC).", "PBEsol+U single point with band energies, 2 runs (20 atoms, 200 k-points, spin-polarised): 20 s (bands at 24 k-points) and 22 s (bands at 81 k-points) on 16 vCPUs (AMD EPYC).", "PBEsol+U DFPT permittivity and Born charges with their ground state (20 atoms, 72 k-points, 288-point k-mesh for the field's response in a reduced basis, spin-polarised): 3.7 min on 16 vCPUs (AMD EPYC).", "phono3py and FourPhonon, phonon Boltzmann transport with three-phonon scattering and randomly sampled four-phonon processes, after a fit of force constants to given forces (20 atoms, 315 three-phonon q-points): 5.5 min on 16 vCPUs (AMD EPYC).", "Together these used 26 vCPU-hours."]}}